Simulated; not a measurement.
{"formula": "CrN", "space_group": "I4_1md", "property": "magnetic ground state among collinear orders", "method": {"name": "r²SCAN", "program": "dft", "known_error": "On metals of V to Ni other than oxides and halides in our tests, it told rightly whether a magnet has a net moment or is an antiferromagnet in 82 of 96, made strong magnets' net moments 14% too large on average, and gave moments to 13 of 22 that have no magnetic order. Its competing phases and elements may have used one too. Put on one zero, their energies agreed within 0.13 meV per atom in nine of ten, but about one magnetic run in fifty ended in another state."}, "notes": ["The moments are spins alone, and a site's is that within a sphere whose radius is about 0.4 of its atom's shortest bond.", "r²SCAN can give a metal moments that are too large, or that the real one lacks, and can choose the wrong order."], "caution": "Some of these results are doubtful; see the notes after them.", "values": {"magnetic_order": "antiferromagnetic", "kind_of_order_is_decided_in_this_method": true, "net_moment_μB_per_formula_unit": 0.0, "site_moments_μB": {"Cr": [1.46, -1.46, 1.35, -1.35], "N": [0.06, -0.06, 0.0]}, "list_of_orders": [{"order": "the ground state's order (spins opposed in 5/8 of the Cr–Cr pairs at 2.67 Å, half at 3.78 Å and 3/4 at 4.62 Å)", "energy_meV_per_magnetic_atom": -53}, {"order": "spins opposed in half of the Cr–Cr pairs at 2.67 Å, 2/3 at 3.78 Å and half at 4.62 Å (0.8 to 1.3 μB on Cr)", "energy_meV_per_magnetic_atom": -39}, {"order": "spins opposed in 3/4 of the Cr–Cr pairs at 2.67 Å, 1/3 at 3.78 Å and half at 4.62 Å", "energy_meV_per_magnetic_atom": -22}, {"order": "spins opposed in 1/4 of the Cr–Cr pairs at 2.67 Å, 1/3 at 3.78 Å and half at 4.62 Å (0.7 to 1.5 μB on Cr)", "energy_meV_per_magnetic_atom": -15.7}, {"order": "parallel spins (1.0 μB on Cr)", "energy_meV_per_magnetic_atom": 0}]}, "structure": {"cell": {"a": 2.665, "c": 9.294}, "sites": [["Cr", "4a", 0, 0, 0], ["N", "4a", 0, 0, 0.4164]], "relaxed_in": "r²SCAN", "starting_structure": "a calculated one from the Alexandria database"}, "ground_state": {"method": "r²SCAN", "program": "dft", "energy_above_hull_meV_per_atom": 360}, "notes_on_the_results": {"notes": ["By their coarse meshes of k-points, the list's energies can be several meV off.", "The crystal lies 360 meV per atom above another structure of this formula, a measured one (COD 9016422) in space group Fm-3m.", "Spins are opposed in 5/8 of the Cr–Cr pairs at 2.67 Å and in half at 3.78 Å.", "This is the lowest state found from 23 collinear starts. The list's distances and energies, per Cr, are from rougher runs with fewer k-points, on one structure close to the final one. With the two compared states relaxed and with the full k-points, this state lies 47 meV per Cr below parallel spins. The list leaves out further states, from −6.9 up.", "In its magnetic order, a distortion strains the crystal by up to 1.1% and shifts atoms by up to 0.04 Å, which is averaged out in the structure that is given. Before that averaging, half of Cr has 6 N (2 at 2.02, 2 at 2.03 and 2 at 2.05 Å) and half has 6 N at 2.01 to 2.10 Å."]}}